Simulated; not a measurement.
{"formula": "Cs2CeAcS4", "space_group": "P2/m", "property": "electric field gradients and quadrupole couplings", "method": {"name": "r²SCAN+rVV10", "program": "dft", "known_error": "In our tests on 74 crystals, none a known magnet or with a U, 83 quadrupole couplings lay typically 10% from the measured ones, but small ones can be far off, and in four salts with nearly degenerate d orbitals Fe's Mössbauer splittings were mostly 1.6 to 3 times too large."}, "notes": ["The gradients are for atoms at rest. Vzz is the tensor's principal value of largest size. A coupling is the size of eQVzz/h, for the isotope's tabulated quadrupole moment Q (Stone, IAEA, INDC(NDS)-0833, 2021). A site's number counts its element's sites in the structure's order.", "Spin–orbit coupling is left out, which can move the gradients at and beside Ce. In our tests it moved some heavy elements' by next to nothing, and Bi's in Bi₂Se₃ by over half.", "We haven't compared a gradient at Ac with measurement, so the known error doesn't cover it.", "The gradients are those of the magnetic state, whose order, uneven filling of the orbitals or slight distortion can give a site a gradient or an asymmetry that the structure's symmetry forbids. Where it makes a site's atoms differ, the largest is given. An NQR line leaves out the hyperfine field of that order, which would split it.", "The remaining notes are on the crystal's structure and ground state.", "r²SCAN leaves the 4f electron of trivalent Ce at the Fermi level, which can make an insulator a metal. A partly filled 4f shell has several states in r²SCAN, and a calculation can end in one that is up to 0.1 eV per atom above the lowest.", "r²SCAN+rVV10 can choose the wrong magnetic order, or give one to a crystal that really has none."], "caution": "The crystal's structure or ground state is in some doubt; see the notes after the results.", "structure": {"cell": {"a": 7.548, "b": 4.357, "c": 8.426, "beta": 107.37}, "sites": [["Cs", "1a", 0, 0, 0], ["Cs", "1e", 0.5, 0.5, 0], ["Ce", "1f", 0, 0.5, 0.5], ["Ac", "1g", 0.5, 0, 0.5], ["S", "2m", 0.2208, 0, 0.6889], ["S", "2n", 0.2594, 0.5, 0.3069]], "relaxed_in": "r²SCAN+rVV10", "starting_structure": "a calculated one from the Alexandria database"}, "values": {"sites": {"Cs1": {"Vzz_1e21_V_per_m2": -13.7, "asymmetry": 0.13, "isotope": "133Cs", "quadrupole_coupling_size_MHz": 1.13, "highest_NQR_line_MHz": 0.242}, "Cs2": {"Vzz_1e21_V_per_m2": -11.7, "asymmetry": 0.13, "isotope": "133Cs", "quadrupole_coupling_size_MHz": 0.968, "highest_NQR_line_MHz": 0.207}, "Ce": {"Vzz_1e21_V_per_m2": null}, "Ac": {"Vzz_1e21_V_per_m2": 17.7, "asymmetry": 0.29}, "S1": {"Vzz_1e21_V_per_m2": -0.93, "asymmetry": 0.28, "Vzz_axis": "towards a neighbouring Ac", "isotope": "33S", "quadrupole_coupling_size_MHz": 1.56, "highest_NQR_line_MHz": 0.789}, "S2": {"Vzz_1e21_V_per_m2": 0.92, "asymmetry": 0.73, "Vzz_axis": "at 14° to its shortest bond (to Ce)", "isotope": "33S", "quadrupole_coupling_size_MHz": 1.54, "highest_NQR_line_MHz": 0.835}}}, "ground_state": {"method": "r²SCAN+rVV10", "program": "dft", "energy_above_hull_meV_per_atom": 8, "magnetic_order": "ferromagnetic", "kind_of_order_is_decided_in_this_method": false}, "notes_on_the_results": {"notes": ["In 10²¹ V/m², Vzz comes out as +5.14 (asymmetry 0.06) at Ce. That isn't given as a value, since the f shell may be partly filled, and this calculation can't be relied on for which of its orbitals are filled.", "By Löwdin's projections, S1's p orbital along the axis of Vzz holds 1.60 electrons, and the two across it 1.57 each on average; S2's p orbital along the axis of Vzz holds 1.56 electrons, and the two across it 1.58 each on average. These counts move charge from anions to cations, so they compare only between sites with like neighbours, and to about 0.03 electron. In our tests an imbalance of under 0.2 electron followed the gradient poorly.", "The remaining notes are on the crystal's structure and ground state.", "The magnetic order is undecided, since the lowest states are too close to rank with confidence.", "The gap depends on the order: in r²SCAN+rVV10 and on the same k-points, another state, with opposed spins and no net moment, has a gap that is 0.06 eV wider.", "Beside the open 4f shell of trivalent Ce, the gap in r²SCAN+rVV10 usually opens at the 4f levels, and one of this size was typically a third of HSE06's in our tests."]}, "run_times": {"this_property": ["r²SCAN+rVV10 single point with electric field gradients (8 atoms, 160 k-points, spin-polarised): 74 s on 16 vCPUs (Intel Xeon).", "r²SCAN+rVV10 single point (8 atoms, 160 k-points, spin-polarised): 53 s on 16 vCPUs (Intel Xeon).", "Together these used 34 vCPU-minutes."]}}